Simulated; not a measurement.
{"formula": "CsErP2O7", "space_group": "P2_1/c", "property": "Bader charges", "method": {"name": "r²SCAN, with Bader's analysis of the density", "program": "our DFT code", "known_error": "In our tests on ten compounds of lanthanides with 4f in the core, our DFT code's charge on the lanthanide was 0.03 to 0.08 e higher than VASP's, and no other element's differed by more."}, "notes": ["Sites are numbered by element in the order of the structure's list, and are given only where an element's atoms differ by 0.05 e or more.", "A Bader charge is not an oxidation state: in a salt it's usually smaller, and in an alloy it also counts how the atoms share the space.", "Our own script averages the atoms' charges, and gives any maximum of the density on a bond between two like atoms of a non-metal or metalloid to those atoms.", "The remaining notes are on the crystal's structure and ground state.", "Er is calculated as trivalent, with its 4f electrons held in the core, so their moment and levels are left out. Its PAW file is pslibrary's, regenerated with an added f projector that was set by agreement with VASP.", "The gap in r²SCAN is usually too narrow, but the 4f levels that are left out, above all Pr's and Tb's, can really lie inside a wide gap, and make the real one narrower still."], "values": {"mean_charges_e": {"Cs": 0.91, "Er": 2.33, "P": 3.88, "O": -1.57}, "charges_of_unlike_sites_e": {"O1": -1.57, "O2": -1.57, "O3": -1.56, "O4": -1.61, "O5": -1.57, "O6": -1.57, "O7": -1.56}, "mean_basin_volumes_Å3": {"Cs": 36.8, "Er": 12.8, "P": 2.8, "O": 17.2}}, "structure": {"cell": {"a": 7.912, "b": 10.836, "c": 8.769, "beta": 104.43}, "sites": [["Cs", "4e", 0.1972, 0.19, 0.0528], ["Er", "4e", 0.2368, 0.5993, 0.2545], ["P", "4e", 0.1309, 0.5966, 0.8236], ["P", "4e", 0.4255, 0.6299, 0.6834], ["O", "4e", 0.0024, 0.503, 0.73], ["O", "4e", 0.0856, 0.7268, 0.761], ["O", "4e", 0.1512, 0.5869, 0.9985], ["O", "4e", 0.3185, 0.5606, 0.7941], ["O", "4e", 0.3255, 0.6052, 0.5151], ["O", "4e", 0.3956, 0.0701, 0.773], ["O", "4e", 0.4374, 0.7344, 0.2279]], "relaxed_in": "r²SCAN", "starting_structure": "a calculated one from the Materials Project"}, "ground_state": {"method": "r²SCAN", "program": "our DFT code", "energy_above_hull_meV_per_atom": 0, "magnetic_order_without_4f_moments": "none"}, "notes_on_the_results": {"notes": ["The basins leave out 3% of the cell, where the density is under 0.001 electrons per bohr³."]}, "run_times": {"this_property": ["Our DFT code, r²SCAN single point with Bader charges (44 atoms, 60 k-points): 56 s on 16 vCPUs (AMD EPYC)."]}}